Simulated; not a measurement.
{"formula": "USi3", "space_group": "Pm-3m", "property": "relaxed structure and ground state", "method": {"name": "MS2", "program": "VASP 6.6.1", "in_general": "The crystal is relaxed with density functional theory in VASP, a plane-wave PAW code, using MS2, a meta-GGA functional, with spin. DFT starts from a learned potential's guess (PET-MAD or PET-OMat) where that lies near the starting structure, and from the starting structure too where the guess goes far. A few collinear magnetic orders are tried wherever a moment survives, and the relaxation keeps the starting symmetry unless such an order lowers it. All this is at 0 K, for perfectly ordered crystals, without zero-point energy, spin–orbit coupling, a Hubbard U or long-range dispersion forces. VASP gives the energies, forces and stresses, and our own optimiser moves the atoms and the cell, with the stress corrected for the finite cutoff. In our tests, runs on one structure settled in states up to 0.17 eV per atom apart, and volumes were up to 8% too small.", "caveats": ["Spin–orbit coupling, which is left out, splits the 5f bands of uranium, and DFT can miss strong correlation in them, so the real states at the Fermi level may be quite different."]}, "notes": ["Uranium has no stable isotope, so this crystal is radioactive."], "structure": {"cell": {"a": 3.976}, "sites": [["U", "1a", 0, 0, 0], ["Si", "3c", 0, 0.5, 0.5]], "relaxed_in": "MS2", "starting_structure": "a measured one from the Crystallography Open Database", "before_relaxation": {"space_group": "Pm-3m", "cell": {"a": 4.036}, "sites": [["U", "1a", 0, 0, 0], ["Si", "3c", 0, 0.5, 0.5]]}}, "values": {"volume_Å3_per_atom": 15.71, "density_g_per_cm3": 8.51, "formation_energy_eV_per_atom": -0.163, "band_gap_eV": 0.0, "magnetic_order": "none"}, "measured": ["Measured at an unlisted temperature: a = 4.036 Å (Fiz.-Khim. Splavov Tugoplavkikh Soedin. Toriem Uranom, page 123, 1972; COD 1539619). The relaxed volume is 4.4% smaller."], "notes_on_the_results": {"notes": ["Relaxed USi₃: space group Pm-3m, 4 atoms in the primitive cell, 15.71 Å³ per atom, 8.51 g/cm³", "Neighbours: U has 12 Si at 2.81 Å [cuboctahedron]. Si has 4 U at 2.81 Å and 8 Si at 2.81 Å [cuboctahedron]. The shortest U–U distance is 3.98 Å.", "Formation energy: −0.163 eV per atom, from α-U (space group Cmcm) and Si (space group Fd-3m).", "Magnetism: no moments survive from a start with parallel spins.", "Band gap (MS2): none, so it is a metal. The density of states at the Fermi level, averaged over about 0.1 eV, is 0.76 per eV per atom. Spin–orbit coupling, which is left out, splits the 5f bands of uranium, and DFT can miss strong correlation in them, so the real states at the Fermi level may be quite different."]}, "run_times": {"this_calculation": ["VASP, MS2 single point (4 atoms, 5×5×5 k-mesh, spin-polarised, light settings): 90 s on 4 vCPUs (AMD EPYC).", "The learned potential PET-OMat, finite-difference Hessian to precondition DFT's relaxation, 2 runs (4 atoms): 7 s each on 4 vCPUs.", "VASP, MS2 relaxation, 2 runs (4 atoms, 3 steps): 59 s (500 k-points) and 2.2 min (2,048 k-points) on 4 vCPUs.", "VASP, MS2 single point with band energies (4 atoms, 686 k-points, bands at 100 k-points): 60 s on 4 vCPUs (AMD EPYC).", "Together these used 24 vCPU-minutes."]}}